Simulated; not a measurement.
{"formula": "Y2Ru3Ga", "space_group": "R-3m", "property": "Mössbauer parameters", "of": {"nucleus": "99Ru"}, "method": {"name": "r²SCAN", "program": "dft", "known_error": "In our tests its isomer shifts missed 11 measured ones by 0.06 mm/s on average, of a range of 1.9."}, "notes": ["The parameters are for atoms at rest. Velocities are for the γ ray of 89.4 keV. The coupling is eQVzz, for the excited level's tabulated quadrupole moment Q of +231 mb (Stone, IAEA, INDC(NDS)-0833, 2021).", "The hyperfine field rests on the calculated magnetic order, leaves out its orbital and dipolar parts, which can be as large, and isn't given as a value. In our tests on two oxides, with parallel spins, it was 0.9 and 2.9 times the measured one.", "The isomer shift is against Ru metal, from the density at the nucleus by a straight line that is fitted to the measured shifts of 11 sites. Four of those are complex ions, which we calculated in salts of our own choice. We haven't compared this nucleus's calculated couplings with measured ones.", "The gradients are those of the magnetic state, whose order, uneven filling of the orbitals or slight distortion can give a site a gradient or an asymmetry that the structure's symmetry forbids.", "Where the asymmetry is near 1, the signs and Vzz's axis say little.", "The remaining notes are on the crystal's structure and ground state.", "r²SCAN can give a metal moments that are too large, or that the real one lacks, and can choose the wrong order."], "caution": "The crystal's structure or ground state is in some doubt; see the notes after the results.", "structure": {"cell": {"a": 5.404, "c": 12.753}, "sites": [["Y", "6c", 0, 0, 0.3759], ["Ru", "9d", 0.5, 0, 0.5], ["Ga", "3a", 0, 0, 0]], "relaxed_in": "r²SCAN", "starting_structure": "a calculated one from the Alexandria database"}, "values": {"sites": {"Ru": {"isomer_shift_mm_per_s": -0.05, "quadrupole_coupling_mm_per_s": -0.47, "Vzz_1e21_V_per_m2": -6.11, "asymmetry": 0.92, "Vzz_axis": "at 43° to its shortest bond (to Ga)", "contact_hyperfine_field_T": null}}}, "ground_state": {"method": "r²SCAN", "program": "dft", "energy_above_hull_meV_per_atom": 2, "magnetic_order": "ferromagnetic", "kind_of_order_is_decided_in_this_method": false}, "notes_on_the_results": {"notes": ["At Ru the calculation gives a contact hyperfine field of −21.6 T, counted as positive along the crystal's net spin moment.", "By Löwdin's projections, Ru's d orbitals hold 7.35 electrons, and dxy + dx²−y² − (dxz + dyz)/2 − dz² is +0.25, with z along the axis of Vzz. These counts move charge from anions to cations, so they compare only between sites with like neighbours, and to about 0.03 electron. A positive imbalance makes Vzz more positive, but uneven p orbitals, which aren't counted, often outweigh it.", "The remaining notes are on the crystal's structure and ground state.", "The magnetic order is undecided, since the lowest states are too close to rank with confidence.", "The ground state leaves out spin–orbit coupling, which is strong on Ru, and can change or remove the moments, and with them the order and any gap."]}, "run_times": {"this_property": ["r²SCAN single point with electric field gradients, 2 runs (6 atoms, spin-polarised): 29 s (12×12×12 k-mesh) and 64 s (16×16×16 k-mesh) on 16 vCPUs (AMD EPYC).", "r²SCAN single point (6 atoms, 1,024 k-points, spin-polarised): 67 s on 4 vCPUs (AMD EPYC).", "Together these used 29 vCPU-minutes."]}}